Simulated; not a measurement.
{"formula": "Tl2Hg3Se4", "space_group": "C2/c", "property": "the band gap in LAK, TASK, mTASK or HLE17, semilocal stand-ins for a hybrid", "method": {"name": "a meta-GGA made for gaps, starting from the crystal as relaxed in r²SCAN+rVV10", "program": "VASP 6.6.1", "settings": {"functional": "LAK"}, "run_in": "LAK", "in_general": "Each meta-GGA is self-consistent on the ground state's structure and magnetic order, without spin–orbit coupling. In our tests against measured gaps, mean errors for s–p semiconductors and wide-gap insulators were: TASK +0.1 and −0.5 eV, mTASK +0.4 and +0.5, LAK −0.2 and −2.4, HLE17 −0.3 and −1.7, and r²SCAN −0.6 and −2.5. All were low for oxides with empty d shells, and TASK averaged −0.7 in oxides and fluorides. VASP gives the levels, and our own scripts find the band edges. Any check in GPAW calls Libxc through a wrapper of our own for LAK and HLE17, and makes some of its PAW files afresh."}, "values": {"band_gap_in_LAK_in_eV": 1.62, "excess_of_the_least_direct_gap_over_the_band_gap_in_LAK_in_eV": 0.04}, "structure": {"cell": {"a": 12.01, "b": 6.972, "c": 13.282, "beta": 116.2}, "sites": [["Tl", "8f", 0.1661, 0.0861, 0.0472], ["Hg", "4e", 0, 0.1349, 0.25], ["Hg", "8f", 0.0572, 0.3802, 0.6528], ["Se", "8f", 0.0987, 0.3597, 0.4325], ["Se", "8f", 0.1839, 0.1026, 0.7624]], "relaxed_in": "r²SCAN+rVV10", "starting_structure": "a measured one from the Crystallography Open Database"}, "notes_on_the_results": {"notes": ["Band gap in LAK, by VASP, on the structure that r²SCAN+rVV10 gave: 1.62 eV, indirect, from a point near k = (0.87, 0.32, −0.32) to Γ. The least direct gap is 1.66 eV, at Γ. Here k is in the reciprocal axes of the conventional cell.", "Band gap in r²SCAN+rVV10 itself, by our DFT code in the ground state: 1.35 eV, indirect, from a point near k = (0.87, 0.32, −0.32) to Γ."]}, "run_times": {"this_calculation": ["VASP, LAK ground state and band-edge search (18 atoms, 24 k-points): 44 min on 16 vCPUs (AMD EPYC)."]}}